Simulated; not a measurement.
{"formula": "Na4NiTeO6", "space_group": "P-1", "property": "effective masses", "method": {"name": "r²SCAN+U without spin–orbit coupling or phonons, as the bare bands' conductivity masses, averaged over each edge's carriers at 300 K", "program": "The DFT code and BoltzTraP2 26.3.1"}, "notes": ["A carrier's mass is the harmonic mean over directions.", "The distance to the next band is the least at one k-point, among the states within 0.1 eV of the edge.", "A density-of-states mass is that of one band with both spins which would hold as many carriers.", "The moments are held in their order, which a real crystal may have lost at 300 K. Another order, even of nearly the same energy, can halve or double a heavy mass.", "These masses can depend strongly on the U, and with the same U two codes differed by a quarter in one of our tests. Real carriers in such a crystal may hop as small polarons, which are left out.", "Coordinates of k are in the reciprocal axes of the conventional cell.", "The remaining notes are on the crystal's structure and ground state.", "In our tests on oxides of divalent Mn or Ni, the gap in r²SCAN with a U was mostly too narrow, by up to 1.8 eV.", "r²SCAN+U can choose the wrong magnetic order, or give one to a crystal that really has none."], "caution": "Some of these results are doubtful; see the notes after them.", "structure": {"cell": {"a": 5.4, "b": 5.638, "c": 9.531, "alpha": 73.18, "beta": 89.73, "gamma": 80.6}, "sites": [["Na", "1a", 0, 0, 0], ["Na", "1f", 0.5, 0, 0.5], ["Na", "2i", 0.0072, 0.9938, 0.6568], ["Na", "2i", 0.2479, 0.4964, 0.9198], ["Na", "2i", 0.4802, 0.9944, 0.8307], ["Ni", "2i", 0.2499, 0.4973, 0.5827], ["Te", "2i", 0.2519, 0.5064, 0.2559], ["O", "2i", 0.0826, 0.287, 0.7678], ["O", "2i", 0.1272, 0.3041, 0.4441], ["O", "2i", 0.152, 0.288, 0.156], ["O", "2i", 0.3546, 0.7255, 0.08], ["O", "2i", 0.3747, 0.699, 0.3786], ["O", "2i", 0.4129, 0.7003, 0.6995]], "relaxed_in": "r²SCAN+U (U = 2.4 eV on Ni)", "starting_structure": "a measured one from the Crystallography Open Database"}, "values": {"electron_mass_mₑ": 0.46, "electron_masses_by_direction_mₑ": {"at 16° from [1−11]": 0.45, "at 18° from a": 0.46, "at 21° from [011]": 0.48}, "electron_density_of_states_mass_mₑ": 0.3, "effective_density_of_conduction_states_at_300_K_per_cm3": 4e+18, "conduction_bottom_at": "Γ", "distance_to_the_next_conduction_band_of_its_spin_eV": 1.26, "distance_to_the_conduction_bottom_of_the_other_spin_eV": 0.07, "hole_mass_mₑ": 21, "hole_masses_by_direction_mₑ": {"at 7° from [110]": 12, "at 11° from [10−1]": 28, "at 24° from [1−11]": 40}, "hole_density_of_states_mass_mₑ": 10, "effective_density_of_valence_states_at_300_K_per_cm3": 8.5e+20, "valence_top_at": "zone-boundary point k = (0.5, 0.5, 0)", "distance_to_the_next_valence_band_of_its_spin_eV": 0.0, "distance_to_the_valence_top_of_the_other_spin_eV": 0.49}, "ground_state": {"method": "r²SCAN+U", "program": "dft", "energy_above_hull_meV_per_atom": 0, "magnetic_order": "ferromagnetic", "kind_of_order_is_decided_in_this_method": false}, "notes_on_the_results": {"notes": ["The remaining notes are on the crystal's structure and ground state.", "The magnetic order is undecided, since the lowest states are too close to rank with confidence.", "The gap depends on the order: in r²SCAN+U and on the same k-points, another state, with opposed spins and no net moment, has a gap that is 0.07 eV wider."], "on_the_method": {"known_error": "We have no test on magnets or on bands as narrow as its holes', whose masses depend strongly on the functional and the U, and whose real carriers often hop as small polarons."}}, "run_times": {"this_property": ["r²SCAN+U single point with band energies, 6 runs (24 atoms, 168 k-points, spin-polarised): from 48 s (bands at 114 k-points) to 87 s (bands at 320 k-points) on 16 vCPUs (AMD EPYC), summing to 6.9 min.", "BoltzTraP2, band interpolation and Boltzmann transport (24 atoms, 7 bands, 639 irreducible k-points): 10 s on 4 vCPUs (AMD EPYC).", "Together these used 1.9 vCPU-hours."]}}